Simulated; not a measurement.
{"formula": "Pd2InBi", "space_group": "Pbcm", "property": "Bader charges", "method": {"name": "r²SCAN, with Bader's analysis of the density", "program": "our DFT code", "known_error": "In our tests on over 100 crystals, our DFT code's and VASP's mean charges of an element differed by 0.01 e in the median, and by about 0.3 e at most, in perchlorates, where our DFT code's match a calculation with all the electrons."}, "notes": ["Sites are numbered by element in the order of the structure's list, and are given only where an element's atoms differ by 0.05 e or more.", "A Bader charge is not an oxidation state: in a salt it's usually smaller, and in an alloy it also counts how the atoms share the space.", "Our own script averages the atoms' charges, and gives any maximum of the density on a bond between two like atoms of a non-metal or metalloid to those atoms.", "Electrons between the atoms, as in an electride, count as an atom's unless the density has a maximum there.", "The values leave out spin–orbit coupling."], "structure": {"cell": {"a": 8.451, "b": 7.124, "c": 5.662}, "sites": [["Pd", "4c", 0.1132, 0.25, 0], ["Pd", "4c", 0.6309, 0.25, 0], ["In", "4d", 0.1259, 0.5866, 0.25], ["Bi", "4d", 0.3694, 0.088, 0.25]], "relaxed_in": "r²SCAN", "starting_structure": "a calculated one from the Alexandria database"}, "values": {"mean_charges_e": {"Pd": -0.53, "In": 0.65, "Bi": 0.42}, "charges_of_unlike_sites_e": {"Pd1": -0.56, "Pd2": -0.5}, "mean_basin_volumes_Å3": {"Pd": 20.2, "In": 19.8, "Bi": 24.9}}, "ground_state": {"method": "r²SCAN", "program": "our DFT code", "energy_above_hull_meV_per_atom": 51, "magnetic_order": "none"}, "run_times": {"this_property": ["Our DFT code, r²SCAN single point with Bader charges (16 atoms, 280 k-points): 20 s on 16 vCPUs (Intel Xeon)."]}}